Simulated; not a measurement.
{"formula": "FeGa2S4", "space_group": "P-3m1", "property": "electric field gradients and quadrupole couplings", "method": {"name": "r²SCAN+rVV10", "program": "dft", "known_error": "In our tests on 74 crystals, none a known magnet or with a U, 83 quadrupole couplings lay typically 10% from the measured ones, but small ones can be far off, and in four salts with nearly degenerate d orbitals Fe's Mössbauer splittings were mostly 1.6 to 3 times too large."}, "notes": ["The gradients are for atoms at rest. Vzz is the tensor's principal value of largest size. A coupling is the size of eQVzz/h, for the isotope's tabulated quadrupole moment Q (Stone, IAEA, INDC(NDS)-0833, 2021). A site's number counts its element's sites in the structure's order.", "The remaining notes are on the crystal's structure and ground state.", "A real form can lie above another if it is made at high pressure or temperature. DFT can also misrank two forms, as r²SCAN puts rutile above anatase, and hcp Co above bcc.", "Without a U, the gap in r²SCAN+rVV10 of a compound with moments on an open d shell can be several times too narrow.", "r²SCAN+rVV10 can choose the wrong magnetic order, or give one to a crystal that really has none."], "caution": "The crystal's structure or ground state is in some doubt; see the notes after the results.", "values": {"sites": {"Fe": {"Vzz_1e21_V_per_m2": -15.3, "asymmetry": 0.25}, "Ga": {"Vzz_1e21_V_per_m2": -6.8, "asymmetry": 0.05, "Vzz_axis": "along c (towards a neighbouring S)", "isotope": "69Ga", "quadrupole_coupling_size_MHz": 28.1, "highest_NQR_line_MHz": 14.1}, "S1": {"Vzz_1e21_V_per_m2": 11.3, "asymmetry": 0.09, "isotope": "33S", "quadrupole_coupling_size_MHz": 18.9, "highest_NQR_line_MHz": 9.46}, "S2": {"Vzz_1e21_V_per_m2": -7.78, "asymmetry": 0.06, "isotope": "33S", "quadrupole_coupling_size_MHz": 13.1, "highest_NQR_line_MHz": 6.53}}}, "structure": {"cell": {"a": 3.638, "c": 12.181}, "sites": [["Fe", "1a", 0, 0, 0], ["Ga", "2d", "1/3", "2/3", 0.2864], ["S", "2d", "1/3", "2/3", 0.1059], ["S", "2d", "1/3", "2/3", 0.6305]], "relaxed_in": "r²SCAN+rVV10", "starting_structure": "a measured one from the Crystallography Open Database"}, "ground_state": {"method": "r²SCAN+rVV10", "program": "dft", "energy_above_hull_meV_per_atom": 27, "magnetic_order": "antiferromagnetic"}, "notes_on_the_results": {"notes": ["Among the atoms of Ga, Vzz lies along 2 different directions.", "By Löwdin's projections, Ga's p orbital along the axis of Vzz holds 0.59 electrons, and the two across it 0.53 each on average. These counts move charge from anions to cations, so they compare only between sites with like neighbours, and to about 0.03 electron. In our tests an imbalance of under 0.2 electron followed the gradient poorly.", "The gradients are those of the magnetic state, whose order, uneven filling of the orbitals or slight distortion can give a site a gradient or an asymmetry that the structure's symmetry forbids. Where it makes a site's atoms differ, the largest is given. Vzz runs from −6.80 to −5.89 at Ga. An NQR line leaves out the hyperfine field of that order, which would split it.", "The remaining notes are on the crystal's structure and ground state.", "The crystal lies 27 meV per atom above another structure of this formula, one from our own calculations in space group P-42m.", "In its magnetic order, a distortion shifts atoms by up to 0.07 Å, which is averaged out in the structure that is given."]}, "run_times": {"this_property": ["r²SCAN+rVV10 single point with electric field gradients (28 atoms, 144 k-points, spin-polarised): 70 s on 16 vCPUs (AMD EPYC).", "r²SCAN+rVV10 single point (28 atoms, 144 k-points, spin-polarised): 2.2 min on 16 vCPUs (AMD EPYC).", "Together these used 54 vCPU-minutes."]}}